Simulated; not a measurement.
{"formula": "Ba6RhAgAu2", "space_group": "R3", "property": "orbital make-up of the electronic states", "method": {"name": "r²SCAN, with Löwdin's projections of the states", "program": "our DFT code", "known_error": "In our tests on 61 crystals, our DFT code and VASP agreed within 0.05 eV on a centre and 1 point on a share nine times in ten, but another choice of orbitals often changes a share by 10 to 60% of itself, and typically moves a centre by 0.1 eV, or by 0.3 for an early metal's d and 0.7 for a metal's p."}, "notes": ["Our DFT code projects the states on free atoms' orbitals, made orthogonal by Löwdin's method, and our own script averages over energy, so counts and shares are approximate.", "A shell's centre is the mean energy of the middle 80% of its filled states, over all its element's atoms, and its marks are the means around their 10% and 90% points. Its count includes its share of the bonds, so a formally empty shell has one too.", "Energies are from the Fermi level, and states are counted down to −12 eV, or −17 for Ba 5p. A shell may have gaps between its marks, so its centre is a mean and needn't be a level. Weight in a distant band can pull a mark far out, and the centre too.", "Densities of states are of both spins, and are converged to about 5%, except beside narrow peaks and in dips. Those at the Fermi level are averaged over about 0.1 eV, so beside a steep edge they take in its tail.", "The rest of the states lies in shells that aren't named, such as most elements' outer s, or in no orbital, as between the atoms. Most metals' empty p shells aren't projected on, so their neighbours' counts and shares take in part of that weight.", "The empty d shell of Ba is projected on for the shares, and not for the counts.", "The d shell of Ba is wide enough to take in part of the neighbours' states, so its weight at the Fermi level can be too high.", "These states are calculated without spin–orbit coupling, which would split Au 5d and Ba 5p."], "structure": {"cell": {"a": 8.056, "c": 22.748}, "sites": [["Ba", "9b", 0.0005, 0.3139, 0], ["Ba", "9b", 0.0263, 0.67, 0.8243], ["Rh", "3a", 0, 0, 0.0765], ["Ag", "3a", 0, 0, 0.5794], ["Au", "3a", 0, 0, 0.2531], ["Au", "3a", 0, 0, 0.744]], "relaxed_in": "r²SCAN", "starting_structure": "a calculated one from the Alexandria database"}, "values": {"filled_shells": {"Ba 5p": {"electrons_per_atom": 6.0, "centre_eV": -14.24, "lower_mark_eV": -14.4, "upper_mark_eV": -14.1}, "Rh 4d": {"electrons_per_atom": 9.1, "centre_eV": -1.74, "lower_mark_eV": -1.9, "upper_mark_eV": -1.5}, "Ag 4d": {"electrons_per_atom": 9.9, "centre_eV": -4.93, "lower_mark_eV": -5.0, "upper_mark_eV": -4.8}, "Au 5d": {"electrons_per_atom": 9.9, "centre_eV": -4.72, "lower_mark_eV": -4.9, "upper_mark_eV": -4.6}}, "states_at_the_fermi_level_per_eV_per_atom": 0.55, "mean_states_per_eV_per_atom_in_ranges_from_the_fermi_level": {"−1.5 to 0 eV": 0.47, "−0.3 to 0 eV": 0.65, "0 to 0.3 eV": 0.61, "0 to 1.5 eV": 1.15}, "shares_at_the_fermi_level_percent": {"Ba 5d": 62, "Rh 4d": 2, "Au 5d": 1, "the rest": 34}, "states_at_the_fermi_level_per_eV_per_atom_of_its_element": {"Ba 5d": 0.57, "Rh 4d": 0.12, "Ag 4d": 0.013, "Au 5d": 0.017}}, "ground_state": {"method": "r²SCAN", "program": "our DFT code", "energy_above_hull_meV_per_atom": 39, "magnetic_order": "none"}, "notes_on_the_results": {"notes": ["Within 1.5 eV of the Fermi level the density of states, per eV and atom and averaged over about 0.1 eV, is highest (1.66) at +0.95 eV. Within 1.5 eV of the Fermi level it is lowest (0.015) at −1.10 eV."]}, "run_times": {"this_property": ["Our DFT code, r²SCAN single point with density of states, 2 runs (10 atoms, 6×6×6 k-mesh, 10×10×10 k-mesh for the density of states): 84 to 85 s each on 16 vCPUs (AMD EPYC).", "Of these, the runs added for the analysis of the shells (methods run: r²SCAN) used 23 vCPU-minutes.", "Of these, the runs added for the analysis of the Fermi level (methods run: r²SCAN) used 22 vCPU-minutes.", "A calculation may also rest on runs that weren't added for it."]}}